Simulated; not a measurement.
{"formula": "Nb5W4Fe", "space_group": "P4/mmm", "property": "plasma frequency and Fermi velocity", "method": {"name": "r²SCAN", "program": "The DFT code and BoltzTraP2 26.3.1", "known_error": "In our tests on 28 metals, its plasma frequencies missed the measured ones by 13% in the median and were mostly too high, most of all in the magnets Fe and FeSn, at 1.7 and 2.6 times the measured."}, "notes": ["BoltzTraP2 interpolated the bands from 3024 irreducible k-points. The sums over the Fermi surface are at 300 K, without spin–orbit coupling. The plasma frequency is Drude's, unscreened. All electrons are taken to have one mean free path λ, which isn't calculated. Correlations that make electrons heavier are left out.", "These are the figures of the magnetic order that is given, and can change much with that order.", "The remaining notes are on the crystal's structure and ground state.", "r²SCAN puts the magnetic metals Cr, Fe and Co too low in energy beside many of their compounds, so one that has been made can seem unstable, most of all where that element is among its competing phases.", "r²SCAN can give a metal moments that are too large, or that the real one lacks, and can choose the wrong order."], "values": {"plasma_frequency_eV": 5.48, "rms_fermi_velocity_1e5_m_per_s": 5.81, "resistivity_times_mean_free_path_1e-16_ohm_m2": 10.5, "lowest_plasma_frequency_eV": 4.01, "highest_plasma_frequency_eV": 6.08, "resistivity_times_mean_free_path_along_best_axis_1e-16_ohm_m2": 8.57, "resistivity_times_mean_free_path_along_worst_axis_1e-16_ohm_m2": 19.3}, "structure": {"cell": {"a": 3.213, "c": 15.934}, "sites": [["Nb", "1a", 0, 0, 0], ["Nb", "2g", 0, 0, 0.2038], ["Nb", "2g", 0, 0, 0.4052], ["W", "2h", 0.5, 0.5, 0.1014], ["W", "2h", 0.5, 0.5, 0.3052], ["Fe", "1d", 0.5, 0.5, 0.5]], "relaxed_in": "r²SCAN", "starting_structure": "a guess, made by putting other elements into a known structure and scaling its cell"}, "ground_state": {"method": "r²SCAN", "program": "dft", "energy_above_hull_meV_per_atom": 47, "magnetic_order": "antiferromagnetic"}, "notes_on_the_results": {"notes": ["The plasma frequency is 6.08 eV in the ab plane and 4.01 along c, with a root mean square of 5.48. On their own k-mesh, these sums have 0.56 states per eV and atom at the Fermi level.", "The resistivity times λ is 8.57 × 10⁻¹⁶ Ω m² in the ab plane and 19.3 along c, with a harmonic mean of 10.5."]}, "run_times": {"this_property": ["r²SCAN single point with band energies, 23 runs (20 atoms, 256 k-points, spin-polarised): from 53 s (bands at 36 k-points) to 2.9 min (bands at 320 k-points) on 16 vCPUs (AMD EPYC), summing to 39 min.", "BoltzTraP2, band interpolation and Boltzmann transport, 6 runs (20 atoms, 52 bands): from 9 s (102 irreducible k-points) to 1.7 min (3,024 irreducible k-points) on 4 vCPUs (AMD EPYC), summing to 3.0 min.", "Together these used 11 vCPU-hours."]}}